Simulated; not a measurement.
{"formula": "Cu2ZnSiSe3S", "space_group": "Cm", "property": "relaxed structure and formation energy", "method": {"name": "r²SCAN", "program": "dft", "known_error": "On compounds other than oxides and halides in our tests, it missed measured formation enthalpies by 0.06 eV per atom and volumes by 1.6% on average. Its competing phases and elements may have used one too. Put on one zero, their energies agreed within 0.13 meV per atom in nine of ten, but about one magnetic run in fifty ended in another state."}, "notes": ["A learned potential took the relaxation's first steps, and DFT finished it. No distortion of lower symmetry was looked for, except any that an order of spins or orbitals brings, so the crystal may be unstable against one.", "The hull is built from a list of measured and predicted phases of these elements, in the same method. Most of those were relaxed by a learned potential and then loosely by DFT, which in a few left the potential's cell as it was.", "In our tests the cohesive energies of 22 transition metals missed by 0.4 eV per atom on average, and a compound carries its elements' errors in proportion.", "A label such as Se1 counts that element's sites, in the structure's order.", "The formation energy is relative to fcc Cu, hcp Zn, diamond Si, trigonal Se and orthorhombic S₈.", "Our list of phases has no other structure of this formula, so none was compared.", "r²SCAN puts Cu's and Ag's filled d levels too high, so such a compound's gap is typically 0.6 to 1.1 eV too narrow, and can close."], "values": {"formation_energy_eV_per_atom": -0.529, "energy_above_hull_meV_per_atom": 10, "cohesive_energy_eV_per_atom": 3.59, "band_gap_eV": 1.01, "gap_is_direct": true, "least_direct_gap_eV": 1.01, "density_g_per_cm3": 5.02, "volume_Å3_per_atom": 20.26, "magnetic_order": "none", "dimensions_of_bonding": 3, "is_polar": true, "nearest_neighbours_Å": {"Si–S": 2.17, "Cu–S": 2.26, "Si–Se": 2.3, "Zn–S": 2.38}, "neighbours": {"Cu": "1 S at 2.26 Å and 3 Se (1 at 2.40 and 2 at 2.41 Å) [CuSSe₃ tetrahedron, angles 105 to 113°]", "Zn": "1 S at 2.38 Å and 3 Se (2 at 2.47 and 1 at 2.48 Å) [ZnSSe₃ tetrahedron, angles 107 to 114°]", "Si": "1 S at 2.17 Å and 3 Se (2 at 2.30 and 1 at 2.31 Å) [SiSSe₃ tetrahedron, angles 106 to 112°]", "Se1": "1 Si at 2.31 Å, 2 Cu at 2.41 Å and 1 Zn at 2.48 Å", "Se2": "1 Si at 2.30 Å, 2 Cu at 2.40 and 2.41 Å and 1 Zn at 2.47 Å", "S": "1 Si at 2.17 Å, 2 Cu at 2.26 Å and 1 Zn at 2.38 Å"}, "shortest_distances_of_other_pairs_Å": {"Cu–Cu": 3.63, "Cu–Si": 3.69, "Cu–Zn": 3.71, "Zn–Si": 3.74}, "lowest_mixture_of_other_formulas": [{"formula": "Cu2ZnSiSe4", "space_group": "I-4", "share_of_atoms": 0.75, "formation_energy_eV_per_atom": -0.493, "structure_is_from": "the Materials Project"}, {"formula": "Cu2ZnSiS4", "space_group": "Pc", "share_of_atoms": 0.25, "formation_energy_eV_per_atom": -0.68, "structure_is_from": "the Materials Project"}], "energy_above_that_mixture_meV_per_atom": 10}, "structure": {"cell": {"a": 7.674, "b": 7.729, "c": 6.656, "beta": 124.82}, "sites": [["Cu", "4b", 0, 0.235, 0], ["Zn", "2a", 0.4854, 0, 0.4802], ["Si", "2a", 0.9984, 0, 0.4817], ["Se", "2a", 0.6321, 0, 0.2303], ["Se", "4b", 0.1197, 0.2372, 0.736], ["S", "2a", 0.1079, 0, 0.2447]], "relaxed_in": "r²SCAN", "before_relaxation": {"source": "a calculated one from the Open Quantum Materials Database", "space_group": "Cm", "cell": {"a": 7.743, "b": 7.802, "c": 6.701, "beta": 124.86}, "sites": [["Cu", "4b", 0, 0.2365, 0], ["Zn", "2a", 0.4837, 0, 0.4811], ["Si", "2a", 0.9987, 0, 0.4812], ["Se", "2a", 0.6312, 0, 0.2303], ["Se", "4b", 0.1207, 0.2374, 0.7376], ["S", "2a", 0.1065, 0, 0.242]]}}, "notes_on_the_results": {"notes": ["Through its 3 Se and 1 S, Cu shares corners with 4 Cu (Cu–S/Se–Cu 106 to 117°), 4 Zn and 4 Si. Through its 3 Se and 1 S, Zn shares corners with 8 Cu and 4 Si. Through its 3 Se and 1 S, Si shares corners with 8 Cu and 4 Zn.", "No moments survive from a start with parallel spins.", "The band gap is direct, at Γ."]}, "run_times": {"relaxation_and_ground_state": ["The learned potential PET-MAD, first guess at the structure, which DFT may not use (8 atoms): 14 s on 4 vCPUs (AMD EPYC).", "r²SCAN single point, 2 runs (8 atoms): 12 s (245 k-points) and 15 s (60 k-points, spin-polarised) on 4 vCPUs.", "r²SCAN relaxation (8 atoms, 60 k-points, 5 steps): 5 s on one H100 GPU.", "r²SCAN single point with band energies, 2 runs (8 atoms, 60 k-points): 8 s (bands at 13 k-points) and 20 s (bands at 129 k-points) on 4 vCPUs (AMD EPYC 9R45).", "Together these used 4.6 vCPU-minutes and 5 s of an H100."]}}